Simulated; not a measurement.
{"formula": "Sc3IrC4", "space_group": "Immm", "property": "relaxed structure and formation energy", "method": {"name": "r²SCAN", "program": "dft", "known_error": "On alloys and other crystals with few anions or none in our tests, it missed measured formation enthalpies by 0.05 eV per atom and volumes by 1.5% on average. Its competing phases and elements may have used one too. Put on one zero, their energies agreed within 0.13 meV per atom in nine of ten, but about one magnetic run in fifty ended in another state."}, "notes": ["A learned potential took the relaxation's first steps, and DFT finished it. No distortion of lower symmetry was looked for, except any that an order of spins or orbitals brings, so the crystal may be unstable against one.", "The values with spin–orbit coupling rest on a further run, with no atom moved. All the others leave it out.", "The hull is built from a list of measured and predicted phases of these elements, in the same method. Most of those were relaxed by a learned potential and then loosely by DFT, which in a few left the potential's cell as it was.", "In our tests the cohesive energies of 22 transition metals missed by 0.4 eV per atom on average, and a compound carries its elements' errors in proportion.", "The states at the Fermi level are averaged over about 0.1 eV.", "A label such as Sc1 counts that element's sites, in the structure's order.", "The formation energy is relative to hcp Sc (ferromagnetic in r²SCAN, unlike the real metal; the moments lower that metal by about 40 meV per Sc atom), fcc Ir and graphite."], "structure": {"cell": {"a": 3.447, "b": 4.432, "c": 12.187}, "sites": [["Sc", "2a", 0, 0, 0], ["Sc", "4j", 0.5, 0, 0.3094], ["Ir", "2c", 0.5, 0.5, 0], ["C", "8l", 0, 0.3364, 0.3722]], "relaxed_in": "r²SCAN", "before_relaxation": {"source": "a calculated one from the Materials Project", "space_group": "Immm", "cell": {"a": 3.457, "b": 4.438, "c": 12.22}, "sites": [["Sc", "2a", 0, 0, 0], ["Sc", "4j", 0.5, 0, 0.3097], ["Ir", "2c", 0.5, 0.5, 0], ["C", "8l", 0, 0.3366, 0.3721]]}}, "values": {"formation_energy_eV_per_atom": -0.623, "energy_above_hull_meV_per_atom": 0, "cohesive_energy_eV_per_atom": 6.83, "band_gap_eV": 0.0, "states_at_fermi_level_per_eV_per_atom": 0.28, "unenhanced_sommerfeld_coefficient_mJ_per_K2_per_mol_of_atoms": 0.67, "density_g_per_cm3": 6.69, "volume_Å3_per_atom": 11.64, "magnetic_order": "none", "formation_energy_with_spin_orbit_eV_per_atom": -0.622, "band_gap_with_spin_orbit_eV": 0.0, "states_at_fermi_level_with_spin_orbit_per_eV_per_atom": 0.29, "dimensions_of_bonding": 3, "is_polar": false, "nearest_neighbours_Å": {"C–C": 1.45, "Ir–C": 2.16, "Sc–C": 2.33}, "neighbours": {"Sc1": "8 C at 2.43 Å, 4 Ir at 2.81 Å and 6 Sc (4 at 3.21 and 2 at 3.45 Å)", "Sc2": "6 C (2 at 2.33 and 4 at 2.40 Å), 2 Ir at 2.89 Å and 8 Sc (4 at 3.16, 2 at 3.21 and 2 at 3.45 Å)", "Ir": "4 C at 2.16 Å and 8 Sc (4 at 2.81 and 4 at 2.89 Å)", "C": "1 C at 1.45 Å, 1 Ir at 2.16 Å and 5 Sc (1 at 2.33, 2 at 2.40 and 2 at 2.43 Å)"}, "shortest_distances_of_other_pairs_Å": {"Ir–Ir": 3.45}, "lowest_mixture_of_other_formulas": [{"formula": "Sc3C4", "space_group": "P4/mnc", "share_of_atoms": 0.583, "formation_energy_eV_per_atom": -0.554, "structure_is_from": "the Materials Project"}, {"formula": "ScIr", "space_group": "Pm-3m", "share_of_atoms": 0.25, "formation_energy_eV_per_atom": -1.122, "structure_is_from": "the Materials Project"}, {"formula": "C", "share_of_atoms": 0.167}], "energy_above_that_mixture_meV_per_atom": -19}, "measured": ["Measured at an unlisted temperature, in space group C2/m: a = 5.600 Å, b = 12.241 Å, c = 5.599 Å and β = 105.35° (Vogt et al., Solid State Sciences 7, 1003, 2005; COD 1536114). The relaxed volume is 0.6% larger. The relaxed crystal is more symmetric than the measured one: its cell's shape differs by strains of up to 1.3%, and its atoms are displaced by up to 0.14 Å. The measured crystal has twice as many atoms in its primitive cell.", "Measured on Sc3IrC4 (C2/m): volume 11.57 Å³/atom (diffraction)."], "notes_on_the_results": {"notes": ["Through its 8 C, Sc1 shares faces with 2 Sc, edges with 8 Sc and 4 Ir, and corners with 8 Sc. Through its 6 C, Sc2 shares edges with 10 Sc and 2 Ir, and corners with 4 Sc (Sc–C–Sc 154°) and 2 Ir. Through its 4 C, Ir shares edges with 8 Sc, and corners with 4 Sc.", "Another structure of this formula, a measured one (COD 1536114) in space group C2/m, lies 4 meV per atom below the crystal, which counts as a tie, and has nearly the same volume.", "The relaxed crystal is itself among the listed phases, one from the Materials Project, and the Materials Project or the COD lists a sample in its space group.", "No lower state came from starting with parallel or opposed spins.", "Its electrons could fill whole bands, but these overlap the next by at least 1.30 eV."]}, "run_times": {"relaxation_and_ground_state": ["The learned potential PET-MAD, first guess at the structure, which DFT may not use (8 atoms): 11 s on 4 vCPUs (Intel Xeon).", "r²SCAN single point, 10 runs: from 7 s (8 atoms, 320 k-points, light settings) to 21 s (16 atoms, 160 k-points, spin-polarised, light settings) on 4 vCPUs (AMD EPYC), summing to 1.8 min.", "r²SCAN single point, 3 runs (16 atoms, spin-polarised, light settings): from 12 s (200 k-points) to 14 s (240 k-points) on 16 vCPUs (AMD EPYC), summing to 38 s.", "r²SCAN relaxation (8 atoms, 405 k-points, 6 steps): 10 s on 16 vCPUs (AMD EPYC).", "r²SCAN single point with band energies (8 atoms, 480 k-points, bands at 408 k-points): 9 s on 16 vCPUs (AMD EPYC).", "r²SCAN single point with density of states (8 atoms, 243 k-points, 1,944-point k-mesh for the density of states): 8 s on 16 vCPUs (AMD EPYC).", "r²SCAN+SOC single point with density of states (8 atoms, 243 k-points, 1,944-point k-mesh for the density of states): 19 s on 16 vCPUs (AMD EPYC).", "Together these used 30 vCPU-minutes."]}}